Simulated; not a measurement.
{"formula": "In8GaSn2", "space_group": "Immm", "property": "orbital make-up of the electronic states", "method": {"name": "r²SCAN, with Löwdin's projections of the states", "program": "our DFT code", "known_error": "In our tests on 61 crystals, our DFT code and VASP agreed within 0.05 eV on a centre and 1 point on a share nine times in ten, but another choice of orbitals often changes a share by 10 to 60% of itself, and typically moves a centre by 0.1 eV, or by 0.3 for an early metal's d and 0.7 for a metal's p."}, "notes": ["Our DFT code projects the states on free atoms' orbitals, made orthogonal by Löwdin's method, and our own script averages over energy, so counts and shares are approximate.", "A shell's centre is the mean energy of the middle 80% of its filled states, over all its element's atoms, and its marks are the means around their 10% and 90% points. Its count includes its share of the bonds, so a formally empty shell has one too.", "Energies are from the Fermi level, and states are counted down to −17 eV. A shell may have gaps between its marks, so its centre is a mean and needn't be a level. Weight in a distant band can pull a mark far out, and the centre too.", "Densities of states are of both spins, and are converged to about 5%, except beside narrow peaks and in dips. Those at the Fermi level are averaged over about 0.1 eV, so beside a steep edge they take in its tail.", "The rest of the states lies in shells that aren't named, such as most elements' outer s, or in no orbital, as between the atoms.", "These states are calculated without spin–orbit coupling, which would split In 5p and Sn 5p.", "The remaining notes are on the crystal's structure and ground state.", "r²SCAN puts grey tin, the reference for Sn, about 0.1 eV per atom too far below white tin, the metal (against the real difference in Mehl et al., arXiv:2010.07168). So a metal's formation energy can be about 0.1 eV too high for each Sn atom, as our fit to measured intermetallics also finds, with a wide scatter. That changes its energy above the hull only where elemental Sn is a competing phase."], "structure": {"cell": {"a": 4.932, "b": 8.971, "c": 13.251}, "sites": [["In", "4g", 0, 0.2786, 0], ["In", "4i", 0, 0, 0.1514], ["In", "8l", 0, 0.2364, 0.3466], ["Ga", "2b", 0, 0.5, 0.5], ["Sn", "4j", 0.5, 0, 0.317]], "relaxed_in": "r²SCAN", "starting_structure": "a calculated one from the Alexandria database"}, "values": {"filled_shells": {"In 5s": {"electrons_per_atom": 1.3, "centre_eV": -4.55, "lower_mark_eV": -8.6, "upper_mark_eV": -1.0}, "In 5p": {"electrons_per_atom": 1.7, "centre_eV": -3.73, "lower_mark_eV": -8.5, "upper_mark_eV": -0.6}, "Ga 4s": {"electrons_per_atom": 1.4, "centre_eV": -4.97, "lower_mark_eV": -8.7, "upper_mark_eV": -1.2}, "Ga 4p": {"electrons_per_atom": 1.7, "centre_eV": -3.64, "lower_mark_eV": -7.9, "upper_mark_eV": -0.6}, "Sn 5s": {"electrons_per_atom": 1.5, "centre_eV": -6.67, "lower_mark_eV": -9.5, "upper_mark_eV": -2.0}, "Sn 5p": {"electrons_per_atom": 2.4, "centre_eV": -3.13, "lower_mark_eV": -7.0, "upper_mark_eV": -0.6}}, "states_at_the_fermi_level_per_eV_per_atom": 0.41, "mean_states_per_eV_per_atom_in_ranges_from_the_fermi_level": {"−1.5 to 0 eV": 0.45, "−0.3 to 0 eV": 0.41, "0 to 0.3 eV": 0.43, "0 to 1.5 eV": 0.47}, "shares_at_the_fermi_level_percent": {"In 5p": 47, "In 5s": 22, "Sn 5p": 15, "Ga 4p": 7, "Sn 5s": 4, "Ga 4s": 2, "the rest": 3}, "states_at_the_fermi_level_per_eV_per_atom_of_its_element": {"In 5s": 0.13, "In 5p": 0.27, "Ga 4s": 0.093, "Ga 4p": 0.31, "Sn 5s": 0.097, "Sn 5p": 0.34}}, "ground_state": {"method": "r²SCAN", "program": "our DFT code", "energy_above_hull_meV_per_atom": 80, "magnetic_order": "none"}, "notes_on_the_results": {"notes": ["Within 1.5 eV of the Fermi level the density of states, per eV and atom and averaged over about 0.1 eV, is highest (0.53) at +1.25 eV. Within 1.5 eV of the Fermi level it is lowest (0.38) at the lower end of that range."]}, "run_times": {"this_property": ["Our DFT code, r²SCAN single point with density of states (11 atoms, 8×8×8 k-mesh, 15×15×15 k-mesh for the density of states): 72 s on 16 vCPUs (AMD EPYC)."]}}